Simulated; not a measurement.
{"formula": "Mg2ZrPt5", "space_group": "I4/mmm", "property": "optical response and colour of a metal", "method": {"name": "r²SCAN", "program": "dft", "known_error": "In our tests on 21 metals, its reflectance near 633 nm missed the measured one by 4 percentage points in the median, but by 19 to 28 in copper, TiN and AuAl₂, and in an earlier test by 38 in VN."}, "notes": ["The spectrum is that of independent particles, without local fields or spin–orbit coupling. The free electrons' damping isn't calculated, but taken as 0.1 eV. The transitions between bands are smeared by 0.1 eV, and their lifetimes, which would smooth peaks and dips, are left out.", "A reflectance is a flat surface's at normal incidence, and the colour is that of its mirror reflection in daylight. They and ε are means over polarisations. The film is free-standing and has that mean ε, and the sunlight is AM1.5G. The sphere is far smaller than the wavelength, and a value for a range is a mean over photon energy.", "The lowest plasmon is taken as the first energy at which ε₁ rises through zero with an ε₂ under 2, or under 5 if that zero is sharp. The strongest peak of energy loss can lie far higher. Over 8 eV ε₁ often grazes zero, so the plasmon can be many eV wide, and another zero could have counted. Its energy hasn't been tested against measurement."], "values": {"unscreened_plasma_energy_of_free_electrons_eV": 4.27, "least_unscreened_plasma_energy_over_polarisations_eV": 4.13, "polarisation_of_plasmon_and_onset": "none, as they are those of the mean ε", "lowest_plasmon_eV": 22.03, "interband_onset_eV": null, "reflectance_percent": {"450 nm": 64, "550 nm": 57, "633 nm": 54, "650 nm": 53}, "permittivity_at_633_nm": {"ε1": 15, "ε2": 27}, "interband_ε2": {"0.5 eV": 24, "0.75 eV": 25, "1 eV": 26, "1.25 eV": 22, "1.5 eV": 20, "2 eV": 28, "3 eV": 21, "5 eV": 8.1}, "colour_CIELAB": {"L*": 80, "a*": 0, "b*": -5, "C*": 5}, "sunlight_absorbed_by_an_opaque_piece_percent": 44, "daylight_through_a_10_nm_film_percent": 14, "width_of_hyperbolic_range_eV": 0.0, "absorption_of_a_small_sphere_in_water_um2_per_um3": {"400 to 700 nm": 8.9, "700 to 1350 nm": 4.4}, "mean_interband_ε2_from_800_to_2500_nm": 24}, "structure": {"cell": {"a": 4.07, "c": 15.336}, "sites": [["Mg", "4e", 0, 0, 0.2516], ["Zr", "2a", 0, 0, 0], ["Pt", "2b", 0, 0, 0.5], ["Pt", "8g", 0, 0.5, 0.13]], "relaxed_in": "r²SCAN", "starting_structure": "a calculated one from the Alexandria database"}, "ground_state": {"method": "r²SCAN", "program": "dft", "energy_above_hull_meV_per_atom": 48, "magnetic_order": "none"}, "notes_on_the_results": {"notes": ["The free electrons' plasma energy is 4.27 eV (4.3 across c and 4.1 along c). The mean ε₁ first rises through zero at 0.75 eV, but with an ε₂ of 29 that is too damped to count as a plasmon. The lowest zero that is sharp, or has little loss, is the plasmon at 22.03 eV.", "Up to 8 eV, the mean ε₂ of the transitions between bands has local peaks of 26 at 0.9 eV and 31 at 2.5 eV. It is already over 1 at 0.3 eV, the lowest energy that is looked at, so no onset is given. A clear window, in which it stays under 1 just above the plasmon, is looked for only where the plasmon lies under 5 eV.", "At 633 nm, depending on the polarisation, it reflects 52% across c and 57% along c, a contrast of 5 points.", "Between 0.5 and 5 eV, a small sphere of it in water absorbs with its most prominent peak at 1.28 eV, where its cross-section for each volume is 5.0 μm² per μm³ and ε is 7.0 + 16i for the polarisation that absorbs most. By 5 eV that cross-section has risen further, to 66. The sphere's plasmon needs ε₁ near −3.5 and a small ε₂.", "From 2.21 eV to 2.74 eV, ε₁ is negative for one polarisation and positive for another, and that is the widest of several such stretches. But to count as hyperbolic it has to be larger in size than ε₂ in both, and no such range is 0.05 eV wide. Within that stretch it comes nearest at 2.56 eV, where ε is 8.0 + 32i across c and −7.8 + 30i along c."]}, "run_times": {"this_property": ["r²SCAN single point with independent-particle optics (8 atoms, 512 k-points, 131 bands, k·p interpolation between the k-points): 1.8 min on 4 vCPUs (AMD EPYC)."]}}